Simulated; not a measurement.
{"formula": "La2FeAgN", "space_group": "P4/mmm", "property": "altermagnetism and spin splitting", "method": {"name": "r²SCAN", "program": "dft", "known_error": "Its classing of a given order agreed with a second analysis for all 137 antiferromagnets in our tests, so it is as sure as the calculated order and structure."}, "notes": ["In the calculated order, spins are opposed in all of the Fe–Fe pairs at 3.69 Å and in none at 5.34 Å. The real crystal's pattern can be another.", "The remaining notes are on the crystal's structure and ground state.", "r²SCAN can give a metal moments that are too large, or that the real one lacks, and can choose the wrong order.", "r²SCAN puts the magnetic metals Cr, Fe and Co too low in energy beside many of their compounds, so this crystal's energy above the hull may be too high."], "values": {"is_altermagnet": false, "largest_spin_moment_within_a_sphere_μB": 2.2}, "structure": {"cell": {"a": 5.343, "c": 3.691}, "sites": [["La", "2e", 0, 0.5, 0.5], ["Fe", "1a", 0, 0, 0], ["Ag", "1c", 0.5, 0.5, 0], ["N", "1b", 0, 0, 0.5]], "relaxed_in": "r²SCAN", "starting_structure": "a calculated one from the Alexandria database"}, "ground_state": {"method": "r²SCAN", "program": "dft", "energy_above_hull_meV_per_atom": 71, "magnetic_order": "antiferromagnetic"}, "notes_on_the_results": {"notes": ["It isn't an altermagnet, since a translation takes one spin's atoms to the other's, which makes the two spins' bands the same at every k-point. None of the orders that were searched is one."]}}